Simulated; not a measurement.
{"formula": "SrTeO4", "space_group": "Pbcn", "property": "point defect", "of": {"defect": "F on O's site", "site": ["O", "8d", 0.2143, 0.3333, 0.1314]}, "method": {"name": "HSE06 supercell at one k-point, with the atoms held where r²SCAN left them after a search in PBEsol, and corrected for its size", "program": "VASP 6.6.1, with our DFT code for the band gap and the permittivities, and pydefect 0.10.1 for the correction", "known_error": "Twenty donors' levels were 0.13 eV from measured ones on average, but the eight deeper than 0.1 eV were 0.3 off and the worst 1.2."}, "notes": ["Charges from +1 to −1 were calculated, in a supercell of 96 atoms whose images lie 11.2 Å apart. There, at one mean-value k-point, away from Γ, VASP relaxed eleven defect structures with PBEsol, and then, with r²SCAN, the best at each charge that the defect held. A relaxation stops, often at its first step in the second functional, once it is predicted to gain under 4 meV more in the first or 8 meV in the second, and that gain is counted. One that runs out of steps may have up to 50 meV left. The size correction (after Kumagai and Oba) uses a static permittivity of 7.2 to 12.7 by axis. Of two sites it is on the one that is lowest at a charge of +1, by 0.74 eV in PBEsol. Its other charges were started only there, and on another site its levels may differ.", "VASP then ran HSE06 on three of the defect's structures and on the perfect cell, with the atoms held. Those are the states that were stable in r²SCAN or might become so, and the hybrid hasn't tested any other charge. The valence-band top is the perfect cell's highest level, moved by r²SCAN's step from its k-point to the true top, and the gap of 4.3 eV is HSE06's by our DFT code. These values leave out spin–orbit coupling, which hardly changes the ground state's gap.", "Only the nearest neighbours are listed, so longer bonds may be left out.", "The remaining notes are on the crystal's structure and ground state.", "The gap in r²SCAN is typically 20 to 30% too narrow, by our tests."], "caution": "Some of these results are doubtful; see the notes after them.", "values": {"host_band_gap_eV": 4.32, "stable_charges": [1, -1], "transition_levels": [{"charges": "+1/-1", "above_valence_band_eV": 2.9, "below_conduction_band_eV": 1.42}]}, "structure": {"cell": {"a": 5.6, "b": 13.15, "c": 5.03}, "sites": [["Sr", "4c", 0, 0.1664, 0.25], ["Te", "4c", 0, 0.4302, 0.25], ["O", "8d", 0.1874, 0.4577, 0.5724], ["O", "8d", 0.2143, 0.3333, 0.1314]], "relaxed_in": "r²SCAN", "starting_structure": "a measured one from the Crystallography Open Database"}, "ground_state": {"method": "r²SCAN", "program": "our DFT code", "energy_above_hull_meV_per_atom": 0, "magnetic_order": "none"}, "notes_on_the_results": {"notes": ["As the Fermi level rises through the gap, the defect's charge goes from +1 to −1. (+1/−1) lies 2.90 eV above the valence-band top and 1.42 eV below the conduction-band bottom. It takes more than one electron at once (negative U), and there the charge 0 lies 0.27 eV higher.", "Counting from the valence-band top, the study from r²SCAN's energies, in the same gap, has (+1/−1) at 2.91 eV.", "At a charge of +1, it has 1 Te at 1.99 Å and 2 Sr at 2.61 to 2.71 Å, where O had 1 Te at 1.85 Å and 2 Sr at 2.50 to 2.57 Å. At a charge of −1, it has 2 Sr at 2.37 to 2.40 Å and 1 Te at 2.62 Å, where O had 1 Te at 1.85 Å and 2 Sr at 2.50 to 2.57 Å, and lies 0.8 Å off the site.", "HSE06 often makes so wide a gap too narrow, by a few tenths of an eV or, in the widest, by over 2 eV, so levels may lie further from one edge or both than is given, and one just inside the true gap may be missed."]}, "run_times": {"this_property": ["Our DFT code, r²SCAN single point (24 atoms, 24 k-points): 13 s on 4 vCPUs (Intel Xeon 6975P-C).", "Our DFT code, HSE06 single point with band energies (24 atoms, 18 k-points, bands at 1 k-point): 83 s on 16 vCPUs (AMD EPYC).", "Our DFT code, r²SCAN single point with band energies (24 atoms, 64 k-points, bands at 4 k-points): 21 s on 4 vCPUs (AMD EPYC).", "Our DFT code, r²SCAN DFPT Γ-point phonons, permittivity and Born charges with their ground state (24 atoms, 24 k-points, further k-points of its own for the field's response): 5.6 min on 4 vCPUs (Intel Xeon Platinum 8259CL).", "pydefect, finite-size charge corrections, 12 runs: 3 to 4 s each on 4 vCPUs (AMD EPYC), summing to 38 s.", "Its runs, timed or not, include those on the perfect crystal, and the semilocal search for the defect's structures."]}}